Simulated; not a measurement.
{"formula": "Ca5Nb4O15", "space_group": "P-3m1", "property": "relaxed structure and formation energy", "method": {"name": "r²SCAN", "program": "dft", "known_error": "On oxides and halides in our tests, it missed measured formation enthalpies by 0.07 eV per atom and volumes by 1% on average. Its competing phases and elements may have used any of our builds. Put on one zero, their energies agreed within 0.13 meV per atom in nine of ten, but about one magnetic run in fifty ended in another state."}, "notes": ["A learned potential took the relaxation's first steps, and DFT finished it. No distortion of lower symmetry was looked for, except any that an order of spins or orbitals brings, so the crystal may be unstable against one.", "The hull is built from a list of measured and predicted phases of these elements, in the same method. Most of those were relaxed by a learned potential and then loosely by DFT, which in a few left the potential's cell as it was.", "In our tests the cohesive energies of 22 transition metals missed by 0.4 eV per atom on average, and a compound carries its elements' errors in proportion.", "A label such as Ca1 counts that element's sites, in the structure's order.", "The formation energy is relative to fcc Ca, bcc Nb and O₂ molecules.", "Our list of phases has no other structure of this formula, so none was compared.", "In a wide-gap oxide of Ti, V, Nb, Ta, Mo or W, the gap in r²SCAN is typically 0 to 15% below the measured edge of absorption, by our tests."], "values": {"formation_energy_eV_per_atom": -3.12, "energy_above_hull_meV_per_atom": 94, "cohesive_energy_eV_per_atom": 6.4, "band_gap_eV": 3.12, "gap_is_direct": false, "least_direct_gap_eV": 3.19, "density_g_per_cm3": 4.43, "volume_Å3_per_atom": 12.68, "magnetic_order": "none", "dimensions_of_bonding": 3, "is_polar": false, "nearest_neighbours_Å": {"Nb–O": 1.86, "Ca–O": 2.33}, "neighbours": {"Ca1": "12 O (6 at 2.71 and 6 at 2.79 Å) [CaO₁₂ cuboctahedron]", "Ca2": "12 O (3 at 2.38, 6 at 2.82 and 3 at 3.11 Å) [CaO₁₂ cuboctahedron]", "Ca3": "9 O (3 at 2.33 and 6 at 2.86 Å) [3 more O at 3.33 Å]", "Nb1": "6 O (3 at 1.86 and 3 at 2.13 Å) [NbO₆ octahedron, uneven bonds, angles 80 to 102°]", "Nb2": "6 O (3 at 1.93 and 3 at 2.01 Å) [NbO₆ octahedron, angles 88 to 95°]", "O1": "2 Nb at 2.01 Å (180° apart) and 4 Ca (2 at 2.79 and 2 at 3.11 Å)", "O2": "2 Nb at 1.93 and 2.13 Å (169° apart) and 3 Ca (1 at 2.71 and 2 at 2.82 Å)", "O3": "1 Nb at 1.86 Å and 4 Ca (1 at 2.33, 1 at 2.38 and 2 at 2.86 Å)"}, "shortest_distances_of_other_pairs_Å": {"Ca–Nb": 3.37, "Ca–Ca": 3.4}, "lowest_mixture_of_other_formulas": [{"formula": "Ca2Nb2O7", "space_group": "P2_1", "share_of_atoms": 0.688, "formation_energy_eV_per_atom": -3.2, "structure_is_from": "the Materials Project"}, {"formula": "Ca4Nb2O9", "space_group": "P2_1/c", "share_of_atoms": 0.312, "formation_energy_eV_per_atom": -3.243, "structure_is_from": "the Materials Project"}], "energy_above_that_mixture_meV_per_atom": 94}, "structure": {"cell": {"a": 5.576, "c": 11.302}, "sites": [["Ca", "1a", 0, 0, 0], ["Ca", "2d", "1/3", "2/3", 0.2349], ["Ca", "2d", "1/3", "2/3", 0.549], ["Nb", "2c", 0, 0, 0.3218], ["Nb", "2d", "1/3", "2/3", 0.894], ["O", "3e", 0.5, 0, 0], ["O", "6i", 0.1629, 0.8371, 0.8048], ["O", "6i", 0.1727, 0.8273, 0.3948]], "relaxed_in": "r²SCAN", "before_relaxation": {"source": "a guess, made by putting other elements into another crystal's structure, and relaxing or resizing it with learned potentials", "space_group": "P-3m1", "cell": {"a": 5.567, "c": 11.328}, "sites": [["Ca", "1a", 0, 0, 0], ["Ca", "2d", "1/3", "2/3", 0.2334], ["Ca", "2d", "1/3", "2/3", 0.5501], ["Nb", "2c", 0, 0, 0.322], ["Nb", "2d", "1/3", "2/3", 0.8939], ["O", "3e", 0.5, 0, 0], ["O", "6i", 0.1627, 0.8373, 0.8052], ["O", "6i", 0.1726, 0.8274, 0.3952]]}}, "notes_on_the_results": {"notes": ["Through its 12 O, Ca1 shares faces with 6 Ca and 8 Nb, and corners with 6 Ca. Through its 12 O, Ca2 shares faces with 4 Ca and 7 Nb, edges with 3 Ca, and corners with 9 Ca. Through its 9 O, Ca3 shares faces with 4 Ca, edges with 3 Ca and 3 Nb, and corners with 6 Ca and 3 Nb. Through its 6 O, Nb1 shares faces with 4 Ca, edges with 3 Ca, and corners with 3 Ca and 3 Nb (Nb–O–Nb 169°). Through its 6 O, Nb2 shares faces with 7 Ca, and corners with 6 Nb (Nb–O–Nb 169 to 180°).", "The relaxed crystal is itself among the listed phases, one built by analogy with a form of Ba₅Nb₄O₁₅.", "No moments survive from a start with parallel spins.", "The band gap is indirect, from A to Γ. At their nearest, the two edges' k-points lie 0.28 Å⁻¹ apart. The least direct gap lies at A."]}, "run_times": {"relaxation_and_ground_state": ["The learned potential PET-MAD, first guess at the structure, which DFT may not use (24 atoms): 16 s on 4 vCPUs (AMD EPYC).", "r²SCAN single point (24 atoms, 36 k-points, spin-polarised): 17 s on 4 vCPUs (AMD EPYC).", "r²SCAN single point (24 atoms, 196 k-points): 7 s on 16 vCPUs (AMD EPYC).", "r²SCAN relaxation (24 atoms, 36 k-points, 7 steps): 8 s on 16 vCPUs (AMD EPYC).", "r²SCAN single point with band energies (24 atoms, 36 k-points, bands at 51 k-points): 11 s on 16 vCPUs (AMD EPYC).", "r²SCAN single point with band energies (24 atoms, 36 k-points, bands at 14 k-points): 9 s on 4 vCPUs (AMD EPYC).", "Together these used 9.7 vCPU-minutes."]}}